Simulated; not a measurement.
{"formula": "Li3Ba2NbN4", "space_group": "C2/c", "property": "surface energy and band edges", "of": {"face": "(0 0 1)", "termination": "Li, with BaN at 0.66 Å beneath it as cut"}, "method": {"name": "r²SCAN on a slab, with HSE06 for the band edges that are marked so", "program": "dft", "known_error": "In our tests on ten faces, ionisation energies were on average 0.4 eV off in HSE06 and 0.8 in r²SCAN, and up to 1.1 and 1.7 too low (MgO), and seven faces' affinities 0.3 and 0.4 eV off on average, and up to 0.9 and 1.2; the surface energy is untested."}, "notes": ["The band edges are the crystal's own, and leave out the face's states in the gap.", "The cut breaks 12.6 Ba–N (2.91 to 2.96 Å) and 6.3 Li–N (2.00 Å) bonds per nm², for the two new faces together.", "The slab is bare and stoichiometric. A learned potential (PET-OMat) chose its cut and starting positions, from which r²SCAN relaxed it, with its middle held. A reconstruction may have been missed.", "The remaining notes are on the crystal's structure and ground state.", "The gap in r²SCAN is typically 20 to 30% too narrow, by our tests."], "caution": "Some of these results are doubtful; see the notes after them.", "structure": {"cell": {"a": 11.245, "b": 5.653, "c": 11.049, "beta": 118.75}, "sites": [["Li", "4e", 0, 0.1145, 0.25], ["Li", "8f", 0.1777, 0.2077, 0.544], ["Ba", "8f", 0.1518, 0.2821, 0.1113], ["Nb", "4e", 0, 0.6357, 0.25], ["N", "8f", 0.0777, 0.1611, 0.6624], ["N", "8f", 0.1376, 0.4282, 0.3873]], "relaxed_in": "r²SCAN", "starting_structure": "a calculated one from the Materials Project", "slab": {"atoms": 60, "thickness_A": 29.1, "surface_cell": {"a": 5.65, "b": 6.29, "gamma": 63.3}}}, "values": {"surface_energy_J_per_m2": 0.92, "ionisation_energy_eV": 3.06, "electron_affinity_eV": 0.24, "ionisation_energy_hse06_eV": 3.43, "electron_affinity_hse06_eV": 0.01, "gap_at_face_eV": 2.01, "empty_surface_states_below_conduction_bottom_eV": 0.82, "tensile_surface_stress_averaged_over_directions_N_per_m": 0.1, "outer_atoms_move_out_from_slab_middle_A": {"Li": -0.24}}, "ground_state": {"method": "r²SCAN", "program": "dft", "energy_above_hull_meV_per_atom": 4, "magnetic_order": "none"}, "notes_on_the_results": {"notes": ["The lowest of the face's empty states lies only 1.06 eV under the vacuum level, and so may reach well outside the face."]}, "run_times": {"this_property": ["The learned potential PET-OMat, first guess at the structure, which DFT may not use (20 atoms): 11 s on 4 vCPUs (AMD EPYC).", "The learned potential PET-OMat, screening and relaxations of candidate slabs, 3 runs (at most 128 atoms): from 2.3 min (1 face) to 15 min (15 faces) on 16 vCPUs (AMD EPYC), summing to 22 min.", "r²SCAN relaxation in a fixed cell, 6 runs (cell with vacuum): from 20 s (40 atoms, 9 k-points, 7 steps) to 63 s (100 atoms, 6 k-points, 7 steps) on 16 vCPUs (AMD EPYC), summing to 4.0 min.", "r²SCAN single point, 8 runs (cell with vacuum): from 15 s (60 atoms, 6 k-points) to 52 s (100 atoms, 8 k-points) on 16 vCPUs (AMD EPYC), summing to 3.8 min.", "r²SCAN single point, 4 runs: from 11 s (20 atoms, 40 k-points) to 18 s (40 atoms, 6 k-points, cell with vacuum) on 4 vCPUs (AMD EPYC), summing to 54 s.", "r²SCAN single point with band energies, 3 runs (cell with vacuum): from 77 s (60 atoms, 16 k-points, bands at 29 k-points) to 85 s (100 atoms, 8 k-points, bands at 18 k-points) on 16 vCPUs (AMD EPYC), summing to 4.1 min.", "r²SCAN single point with band energies, 2 runs (20 atoms, bands at 1 k-point): 9 s (30 k-points) and 9 s (24 k-points) on 4 vCPUs (AMD EPYC).", "HSE06 single point with band energies (20 atoms, 30 k-points, bands at 5 k-points): 21 s on 16 vCPUs (AMD EPYC).", "HSE06 single point, 3 runs (6 k-points, cell with vacuum): from 46 s (40 atoms) to 2.0 min (60 atoms) on 16 vCPUs (AMD EPYC), summing to 4.5 min.", "Together these used 10 vCPU-hours.", "These runs were for 3 cuts of its faces together."]}}